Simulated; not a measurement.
{"formula": "Ba5B4O10F2", "space_group": "C2/c", "property": "Seebeck coefficient against doping and temperature", "of": {"carriers": "electrons"}, "method": {"name": "Boltzmann equation at a constant relaxation time, on HSE06's bands with spin–orbit coupling, as our own script fitted them to its levels and r²SCAN's", "program": "The DFT code and BoltzTraP2 26.3.1", "known_error": "In our only tests with gaps over 1 eV in r²SCAN, on three oxides and TiCoSb, whose gaps reach 2.2 eV, it fell short of all 14 measured coefficients, typically by a third. Our checks add no k-points between the lines that a note describes, so a value can occasionally be off by several times what they show, above all where many bands cross near an edge, as in a supercell."}, "notes": ["Each mass is that of one parabolic band with as many electrons and the same conductivity or Seebeck coefficient.", "The values without an axis are for grains of all orientations side by side. In so low a symmetry the axes are the conductivity's principal ones, which are found anew at each doping and temperature.", "While one sign of carrier conducts, the coefficient depends on how the relaxation time changes with energy, and not on its length. The second set of values has scattering in proportion to the density of states, which in doped crystals missed measurements by more, nearly always falling short, and sometimes had the wrong sign.", "Doping only moves the Fermi level in the static crystal's bands, which is crude at 10²¹ per cm³. Phonon drag and polarons are left out, and whether the crystal can be so doped or so heated isn't calculated.", "The remaining notes are on the crystal's structure and ground state.", "The gap in r²SCAN is typically 20 to 30% too narrow, by our tests."], "structure": {"cell": {"a": 20.719, "b": 7.129, "c": 8.594, "beta": 95.05}, "sites": [["Ba", "4e", 0, 0.0537, 0.25], ["Ba", "8f", 0.0851, 0.3838, 0.607], ["Ba", "8f", 0.1998, 0.1127, 0.3065], ["B", "8f", 0.0943, 0.1828, 0.994], ["B", "8f", 0.1882, 0.3685, 0.9155], ["O", "8f", 0.0417, 0.2681, 0.9186], ["O", "8f", 0.0958, -0.0008, 0.54], ["O", "8f", 0.1503, 0.2983, 0.0346], ["O", "8f", 0.187, 0.2637, 0.7833], ["O", "8f", 0.2204, 0.469, 0.4414], ["F", "8f", 0.0805, 0.3235, 0.3033]], "relaxed_in": "r²SCAN", "starting_structure": "a measured one from the Crystallography Open Database"}, "values": {"net_doping_per_cm3": [1e+18, 1e+19, 1e+20, 1e+21], "seebeck_coefficient_microvolt_per_K": {"300 K": [-436, -245, -107, -26], "600 K": [-564, -368, -193, -50], "900 K": [-633, -435, -246, -79]}, "seebeck_coefficient_with_scattering_by_density_of_states_microvolt_per_K": {"300 K": [-374, -181, -19, -24], "600 K": [-471, -274, -94, -15], "900 K": [-542, -344, -156, -22]}, "seebeck_coefficient_by_axis_microvolt_per_K": {"best conducting": {"300 K": [-441, -250, -120, -38], "600 K": [-587, -392, -219, -64], "900 K": [-658, -460, -269, -93]}, "second": {"300 K": [-447, -256, -112, -1], "600 K": [-558, -361, -178, -16], "900 K": [-611, -413, -221, -42]}, "third": {"300 K": [-407, -212, -46, -11], "600 K": [-501, -304, -124, -47], "900 K": [-578, -381, -195, -98]}}, "conductivity_over_relaxation_time_1e18_per_ohm_m_s": {"300 K": [0.042, 0.41, 3.2, 16], "600 K": [0.029, 0.29, 2.5, 14], "900 K": [0.02, 0.2, 1.9, 11]}, "conductivity_over_relaxation_time_by_axis_1e18_per_ohm_m_s": {"best conducting": {"300 K": [0.055, 0.54, 4.5, 32], "600 K": [0.042, 0.41, 3.8, 28], "900 K": [0.033, 0.33, 3.1, 23]}, "second": {"300 K": [0.046, 0.45, 3.8, 14], "600 K": [0.034, 0.33, 2.8, 11], "900 K": [0.022, 0.22, 2.0, 9.3]}, "third": {"300 K": [0.026, 0.24, 1.3, 2.1], "600 K": [0.012, 0.12, 0.8, 2.0], "900 K": [0.0064, 0.062, 0.51, 2.0]}}, "fermi_level_above_the_conduction_band_bottom_eV": {"300 K": [-0.07, 0.0, 0.1, 0.27], "600 K": [-0.21, -0.08, 0.05, 0.25], "900 K": [-0.38, -0.21, -0.02, 0.22]}, "conductivity_mass_in_electron_masses": {"300 K": [0.67, 0.68, 0.88, 1.8], "600 K": [0.97, 0.98, 1.1, 2.1], "900 K": [1.4, 1.4, 1.5, 2.5]}, "seebeck_mass_in_electron_masses": {"300 K": [0.64, 0.65, 0.84, 0.87], "600 K": [0.86, 0.87, 0.97, 0.84], "900 K": [0.98, 0.98, 1.0, 0.91]}, "highest_power_factor_over_relaxation_time_1e10_W_per_m_K2_s": {"300 K": 4.4, "600 K": 10, "900 K": 13}, "doping_at_that_power_factor_per_cm3": {"300 K": 3e+20, "600 K": 2e+20, "900 K": 3e+20}, "seebeck_coefficient_at_that_power_factor_microvolt_per_K": {"300 K": -79, "600 K": -148, "900 K": -176}, "with_a_coefficient_of_at_least_100_microvolt_per_K": {"highest_power_factor_over_relaxation_time_1e10_W_per_m_K2_s": {"300 K": 3.9}, "doping_at_that_power_factor_per_cm3": {"300 K": 1e+20}, "seebeck_coefficient_at_that_power_factor_microvolt_per_K": {"300 K": -100}}, "gap_of_these_bands_eV": 6.34}, "ground_state": {"method": "r²SCAN", "program": "dft", "energy_above_hull_meV_per_atom": 0, "magnetic_order": "none"}, "notes_on_the_results": {"notes": ["The bands are r²SCAN's, corrected by a fit to HSE06's own levels at 34 k-points. Near the edges the fit misses a point that is left out of it by about 4 meV, on average.", "The bands have a gap of 6.34 eV, against a gap of 5.29 eV in r²SCAN with spin–orbit coupling.", "Within 0.3 eV of their bottom, the conduction bands have minima at Γ (one valley).", "The sums count the calculated bands' states within 1.2 eV of the band edges, with BoltzTraP2's limit on the Fermi function's argument (fd._FD_XMAX) set to 60. For the second set, our script finds the mean squared velocity at each energy in bins of 0.005 meV, on up to eight randomly shifted k-meshes.", "BoltzTraP2 interpolated the bands from 540 k-points that symmetry leaves distinct, and misses further points near the edges by about 1 meV. The crystal's lattice planes lie up to 10.3 Å apart, so each k-point near a band edge was put on a line of 16 across the zone, at right angles to those planes. As a check, the sums were repeated with lines of half as many, and with a Fourier series that is smoother from one line to the next, each time with other random shifts. That changes the given tables of Seebeck coefficients and conductivities by 1% or less, with a coefficient's size taken as at least 86 μV/K and at most 500.", "The highest power factor is sought among the dopings of 10¹⁷ to 10²¹ per cm³ that give the coefficient the carriers' own sign, and leave the Fermi level within 0.5 eV of the gap. At 300 K its coefficient is under 100 μV/K in size, so the carriers' own conduction of heat would leave a poor thermoelectric."]}, "run_times": {"this_property": ["r²SCAN+SOC single point with band energies, 6 runs (42 atoms, 16 k-points): from 26 s (bands at 5 k-points) to 2.6 min (bands at 41 k-points) on 16 vCPUs (Intel Xeon), summing to 7.3 min.", "Gaussian-process model of a hybrid's correction to the bands, 3 runs: 1 to 2 s each on 4 vCPUs (AMD EPYC), summing to 4 s.", "HSE06+SOC single point with band energies, 5 runs (42 atoms, 6 k-points, bands at 6 k-points, light settings): 2.9 to 5.8 min each on 32 vCPUs (Intel Xeon), summing to 23 min.", "r²SCAN+SOC single point with band energies, 9 runs (42 atoms, 16 k-points, bands at 51 k-points): 1.9 to 6.4 min each on 16 vCPUs (Intel Xeon), summing to 34 min.", "BoltzTraP2, band interpolation and Boltzmann transport, 3 runs (42 atoms, 27 bands): from 35 s to 38 s (both of those: 540 irreducible k-points) on 4 vCPUs (AMD EPYC), summing to 1.8 min.", "BoltzTraP2, band interpolation and search for valleys (42 atoms, 27 bands, 87 irreducible k-points): 3 s on 4 vCPUs (AMD EPYC).", "Together these used 23 vCPU-hours."]}}